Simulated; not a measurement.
{"formula": "Cs3VS4", "space_group": "Pnma", "property": "band gap under pressure", "method": {"name": "r²SCAN+rVV10, from cells of slightly less and more volume with the shape and atoms relaxed, at 0 K", "program": "dft", "known_error": "In our tests of r²SCAN on nine mostly stiff crystals without moments, the gap's dE/d ln V was on average 1.0 eV from the measured one and its dE/dP 7 meV per GPa, though a soft crystal's error per GPa can be many times that."}, "notes": ["The remaining notes are on the crystal's structure and ground state.", "The gap in r²SCAN+rVV10 is typically 20 to 30% too narrow, by our tests."], "caution": "Some of these results are doubtful; see the notes after them.", "structure": {"cell": {"a": 9.702, "b": 11.416, "c": 9.687}, "sites": [["Cs", "4c", 0.1523, 0.25, 0.0913], ["Cs", "8d", 0.0425, 0.5387, 0.2926], ["V", "4c", 0.2231, 0.25, 0.5193], ["S", "4c", 0.0167, 0.25, 0.4362], ["S", "4c", 0.2122, 0.25, 0.7404], ["S", "8d", 0.1716, 0.5943, 0.9537]], "relaxed_in": "r²SCAN+rVV10", "starting_structure": "a measured one from the Crystallography Open Database"}, "values": {"gap_slope_with_pressure_meV_per_GPa": 3.4, "gap_slope_with_log_volume_eV": -0.07, "least_direct_gap_slope_with_log_volume_eV": 0.1, "hydrostatic_bulk_modulus_GPa": 19.9}, "ground_state": {"method": "r²SCAN+rVV10", "program": "dft", "energy_above_hull_meV_per_atom": 0, "band_gap_eV": 2.11, "magnetic_order": "none"}, "notes_on_the_results": {"notes": ["With 2% less and more volume (steps of 0.02 in ln V), and the shape and atoms relaxed, the pressure changes by +0.42 and −0.38 GPa, which is a bulk modulus of 19.9 GPa. Each 1% of volume changes a by 0.30%, b by 0.40% and c by 0.30%.", "The r²SCAN+rVV10 gap changes by +1 meV when squeezed and by −2 meV when stretched, so dE/d ln V is −0.07 eV and dE/dP is 3.4 meV per GPa.", "The least direct gap changes by −3 meV when squeezed and by +2 meV when stretched, so its dE/d ln V is 0.10 eV and its dE/dP is −5.2 meV per GPa.", "A slope of under 1 eV in the volume is within the method's error, so even its sign is unsure."]}, "run_times": {"this_property": ["r²SCAN+rVV10 relaxation in a fixed cell, 6 runs (32 atoms, 36 k-points): from 21 s (3 steps) to 63 s (4 steps) on 16 vCPUs, summing to 4.1 min.", "r²SCAN+rVV10 single point with band energies, 3 runs (32 atoms, 8 k-points, bands at 65 k-points): 24 to 45 s each on 16 vCPUs, summing to 98 s.", "Together these used 92 vCPU-minutes."]}}